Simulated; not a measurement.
{"formula": "LaAgZn2Al", "space_group": "Imm2", "property": "electric field gradients and quadrupole couplings", "method": {"name": "r²SCAN", "program": "dft", "known_error": "In our tests on 74 crystals, 83 quadrupole couplings of various elements lay typically 10% from the measured ones, and within 25% four times in five, though small ones can be far off."}, "notes": ["The gradients are for atoms at rest. Vzz is the tensor's principal value of largest size. A coupling is the size of eQVzz/h, for the isotope's tabulated quadrupole moment Q (Stone, IAEA, INDC(NDS)-0833, 2021). A site's number counts its element's sites in the structure's order."], "caution": "Some of these results are doubtful; see the notes after them.", "structure": {"cell": {"a": 4.481, "b": 4.478, "c": 10.228}, "sites": [["La", "2a", 0, 0, 0], ["Ag", "2b", 0, 0.5, 0.2471], ["Zn", "2a", 0, 0, 0.3784], ["Zn", "2b", 0, 0.5, 0.7504], ["Al", "2a", 0, 0, 0.6209]], "relaxed_in": "r²SCAN", "starting_structure": "a calculated one from the Alexandria database"}, "values": {"sites": {"La": {"Vzz_1e21_V_per_m2": 5.85, "asymmetry": 0.31, "isotope": "139La", "quadrupole_coupling_size_MHz": 29.1, "highest_NQR_line_MHz": 6.18}, "Ag": {"Vzz_1e21_V_per_m2": -1.38, "asymmetry": 0.27}, "Zn1": {"Vzz_1e21_V_per_m2": 0.58, "asymmetry": 0.77, "isotope": "67Zn", "quadrupole_coupling_size_MHz": 1.7, "highest_NQR_line_MHz": 0.467}, "Zn2": {"Vzz_1e21_V_per_m2": 1.5, "asymmetry": 0.94, "isotope": "67Zn", "quadrupole_coupling_size_MHz": 4.43, "highest_NQR_line_MHz": 1.18}, "Al": {"Vzz_1e21_V_per_m2": 0.59, "asymmetry": 0.23, "Vzz_axis": "along c (towards a neighbouring Zn)", "isotope": "27Al", "quadrupole_coupling_size_MHz": 2.11, "highest_NQR_line_MHz": 0.626}}}, "ground_state": {"method": "r²SCAN", "program": "dft", "energy_above_hull_meV_per_atom": 49, "magnetic_order": "none"}, "notes_on_the_results": {"notes": ["At Al, a coarser mesh of k-points changes the gradient by 5%.", "By Löwdin's projections, Al's p orbital along the axis of Vzz holds 1.00 electrons, and the two across it 1.02 each on average. These counts move charge from anions to cations, so they compare only between sites with like neighbours, and to about 0.03 electron. In our tests an imbalance of under 0.2 electron followed the gradient poorly.", "At La, Ag, Zn1 and Zn2, a coarser mesh of k-points may change the gradient by up to a quarter, or by 0.04 × 10²¹ V/m² where it is small.", "Where the asymmetry is near 1, Vzz's sign and axis say little."]}, "run_times": {"this_property": ["r²SCAN single point with electric field gradients (5 atoms, 3,888 k-points): 24 s on 16 vCPUs (AMD EPYC).", "r²SCAN single point with electric field gradients (5 atoms, 2,000 k-points): 53 s on 4 vCPUs (AMD EPYC).", "r²SCAN single point (5 atoms, 864 k-points): 31 s on 4 vCPUs (AMD EPYC).", "Together these used 12 vCPU-minutes."]}}